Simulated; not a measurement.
{"series": "Core levels of the products of the adsorption of ClF3 on Si(111)", "what_changes": "how the surface is ended", "about": "These values are gathered from the members' own records, and the series may have further members that aren't given here. A pair of members is compared in the methods that have both. The methods disagree on it if two put it in opposite orders, each by more than any stated margin, and it's otherwise too close to tell if one is within that margin. Signs are counted likewise. A percentage is null where the mean size is within the margin. Agreement between methods doesn't show that they're right.", "quantities": [{"quantity": "F 1s binding energy from the clean face's vacuum level, in eV", "methods_and_checks": ["Plane-wave PAW DFT in VASP 6.6.1, as the difference of total energies with and without a core hole, corrected on a surface for the hole's periodic images. Each functional takes the same structure, which r²SCAN+rVV10 in our DFT code relaxed, mostly from a learned potential's proposal. Each element's binding energies are tied to one measured line, so the functionals' agreement on their size shows little, and it's their changes between members that test them. The runs have a frozen core, and on our test molecules r²SCAN's 2p shifts of Al, Si, P and S were on average 6 to 7% larger than all-electron PySCF's, by up to 0.6 eV, and some metals' were off by as large a share or more. A small shift whose initial- and final-state parts nearly cancel can be off by a larger one. A member with unlike atoms of an element gives the sort that its note names. Unless the quantity names an element, that atom can be of another element from one member to the next, as the one that binds comes first. Outside metals each face has its own zero, its vacuum level, so a change of binding energy between faces includes that of their potentials, and spectra wouldn't show it as it stands. Members can differ in their site and coverage, and their own records have the known errors."], "members": [{"member": "Si(111), with one CH₃ on each top Si atom", "note": "1s of F, bonded to Si of the surface", "r²SCAN": 689.58, "HSE06": 689.47, "PBEsol": 689.49}, {"member": "Si(111), with one Cl on each top Si atom", "note": "1s of F, bonded to Si of the surface; the mean of 1 at 690.91 and 2 at 692.63 in r²SCAN", "r²SCAN": 692.06, "HSE06": 692.02, "PBEsol": 691.95}, {"member": "Si(111), with one H on each top Si atom", "note": "1s of F, bonded to Si of the surface", "r²SCAN": 690.12, "HSE06": 690.01, "PBEsol": 690.06}], "agreement": {"margin": 0.1, "all methods": {"on_each_member's_sign": {"agree": 3, "disagree": 0}, "on_each_pair's_order": {"agree": 3, "disagree": 0}}, "HSE06 against r²SCAN": {"on_each_member's_sign": {"agree": 3, "disagree": 0}, "on_each_pair's_order": {"agree": 3, "disagree": 0}, "mean_difference": -0.0867, "mean_absolute_difference_as_percent_of_the_mean_size": 0.0, "mean_absolute_difference_in_changes_between_members_as_percent_of_their_mean_size": 2.8}, "PBEsol against r²SCAN": {"on_each_member's_sign": {"agree": 3, "disagree": 0}, "on_each_pair's_order": {"agree": 3, "disagree": 0}, "mean_difference": -0.0867, "mean_absolute_difference_as_percent_of_the_mean_size": 0.0, "mean_absolute_difference_in_changes_between_members_as_percent_of_their_mean_size": 2.0}}}, {"quantity": "shift from free ClF3's F bonded to Cl, in eV", "methods_and_checks": ["Plane-wave PAW DFT in VASP 6.6.1, as the difference of total energies with and without a core hole, corrected on a surface for the hole's periodic images. Each functional takes the same structure, which r²SCAN+rVV10 in our DFT code relaxed, mostly from a learned potential's proposal. Each element's binding energies are tied to one measured line, so the functionals' agreement on their size shows little, and it's their changes between members that test them. The runs have a frozen core, and on our test molecules r²SCAN's 2p shifts of Al, Si, P and S were on average 6 to 7% larger than all-electron PySCF's, by up to 0.6 eV, and some metals' were off by as large a share or more. A small shift whose initial- and final-state parts nearly cancel can be off by a larger one. A member with unlike atoms of an element gives the sort that its note names. Unless the quantity names an element, that atom can be of another element from one member to the next, as the one that binds comes first. Outside metals each face has its own zero, its vacuum level, so a change of binding energy between faces includes that of their potentials, and spectra wouldn't show it as it stands. Members can differ in their site and coverage, and their own records have the known errors."], "members": [{"member": "Si(111), with one CH₃ on each top Si atom", "note": "1s of F, bonded to Si of the surface; counted from free ClF3's F bonded to Cl (the mean of 3 such atoms, at 693.16 eV in r²SCAN, which lie from 692.35 to 694.77)", "r²SCAN": -3.59, "HSE06": -3.64, "PBEsol": -3.68}, {"member": "Si(111), with one Cl on each top Si atom", "note": "1s of F, bonded to Si of the surface; the mean of 1 at -2.25 and 2 at -0.53 in r²SCAN; counted from free ClF3's F bonded to Cl (the mean of 3 such atoms, at 693.16 eV in r²SCAN, which lie from 692.35 to 694.77)", "r²SCAN": -1.1, "HSE06": -1.1, "PBEsol": -1.22}, {"member": "Si(111), with one H on each top Si atom", "note": "1s of F, bonded to Si of the surface; counted from free ClF3's F bonded to Cl (the mean of 3 such atoms, at 693.16 eV in r²SCAN, which lie from 692.35 to 694.77)", "r²SCAN": -3.04, "HSE06": -3.1, "PBEsol": -3.12}], "agreement": {"margin": 0.1, "all methods": {"on_each_member's_sign": {"agree": 3, "disagree": 0}, "on_each_pair's_order": {"agree": 3, "disagree": 0}}, "HSE06 against r²SCAN": {"on_each_member's_sign": {"agree": 3, "disagree": 0}, "on_each_pair's_order": {"agree": 3, "disagree": 0}, "mean_difference": -0.0367, "mean_absolute_difference_as_percent_of_the_mean_size": 1.4, "mean_absolute_difference_in_changes_between_members_as_percent_of_their_mean_size": 2.4}, "PBEsol against r²SCAN": {"on_each_member's_sign": {"agree": 3, "disagree": 0}, "on_each_pair's_order": {"agree": 3, "disagree": 0}, "mean_difference": -0.0967, "mean_absolute_difference_as_percent_of_the_mean_size": 3.8, "mean_absolute_difference_in_changes_between_members_as_percent_of_their_mean_size": 1.6}}}, {"quantity": "Cl 2p3/2 binding energy from the clean face's vacuum level, in eV", "methods_and_checks": ["Plane-wave PAW DFT in VASP 6.6.1, as the difference of total energies with and without a core hole, corrected on a surface for the hole's periodic images. Each functional takes the same structure, which r²SCAN+rVV10 in our DFT code relaxed, mostly from a learned potential's proposal. Each element's binding energies are tied to one measured line, so the functionals' agreement on their size shows little, and it's their changes between members that test them. The runs have a frozen core, and on our test molecules r²SCAN's 2p shifts of Al, Si, P and S were on average 6 to 7% larger than all-electron PySCF's, by up to 0.6 eV, and some metals' were off by as large a share or more. A small shift whose initial- and final-state parts nearly cancel can be off by a larger one. A member with unlike atoms of an element gives the sort that its note names. Unless the quantity names an element, that atom can be of another element from one member to the next, as the one that binds comes first. Outside metals each face has its own zero, its vacuum level, so a change of binding energy between faces includes that of their potentials, and spectra wouldn't show it as it stands. Members can differ in their site and coverage, and their own records have the known errors."], "members": [{"member": "Si(111), with one CH₃ on each top Si atom", "note": "2p3/2 of Cl in ClF (which has no bond to the surface), bonded to F; its own record has a doubt. Its energy was slow to settle, probably as electrons drifted into a level that the hole pulls down, so every functional's value may include some or all of that transfer.", "r²SCAN": 203.52, "HSE06": 204.15, "PBEsol": 203.5}, {"member": "Si(111), with one Cl on each top Si atom", "note": "2p3/2 of Cl, bonded to Si of the surface", "r²SCAN": 204.43, "HSE06": 204.45, "PBEsol": 204.36}, {"member": "Si(111), with one H on each top Si atom", "note": "2p3/2 of Cl in ClF (which has no bond to the surface), bonded to F; its own record has a doubt. Its energy was slow to settle, probably as electrons drifted into a level that the hole pulls down, so every functional's value may include some or all of that transfer.", "r²SCAN": 204.24, "HSE06": 204.8, "PBEsol": 204.23}], "agreement": {"margin": 0.1, "all methods": {"on_each_member's_sign": {"agree": 3, "disagree": 0}, "on_each_pair's_order": {"agree": 2, "disagree": 1}}, "HSE06 against r²SCAN": {"on_each_member's_sign": {"agree": 3, "disagree": 0}, "on_each_pair's_order": {"agree": 2, "disagree": 1}, "mean_difference": 0.403, "mean_absolute_difference_as_percent_of_the_mean_size": 0.2, "mean_absolute_difference_in_changes_between_members_as_percent_of_their_mean_size": 67.0}, "PBEsol against r²SCAN": {"on_each_member's_sign": {"agree": 3, "disagree": 0}, "on_each_pair's_order": {"agree": 3, "disagree": 0}, "mean_difference": -0.0333, "mean_absolute_difference_as_percent_of_the_mean_size": 0.0, "mean_absolute_difference_in_changes_between_members_as_percent_of_their_mean_size": 6.6}}}, {"quantity": "shift from free ClF3's Cl bonded to 3 F, in eV", "methods_and_checks": ["Plane-wave PAW DFT in VASP 6.6.1, as the difference of total energies with and without a core hole, corrected on a surface for the hole's periodic images. Each functional takes the same structure, which r²SCAN+rVV10 in our DFT code relaxed, mostly from a learned potential's proposal. Each element's binding energies are tied to one measured line, so the functionals' agreement on their size shows little, and it's their changes between members that test them. The runs have a frozen core, and on our test molecules r²SCAN's 2p shifts of Al, Si, P and S were on average 6 to 7% larger than all-electron PySCF's, by up to 0.6 eV, and some metals' were off by as large a share or more. A small shift whose initial- and final-state parts nearly cancel can be off by a larger one. A member with unlike atoms of an element gives the sort that its note names. Unless the quantity names an element, that atom can be of another element from one member to the next, as the one that binds comes first. Outside metals each face has its own zero, its vacuum level, so a change of binding energy between faces includes that of their potentials, and spectra wouldn't show it as it stands. Members can differ in their site and coverage, and their own records have the known errors."], "members": [{"member": "Si(111), with one CH₃ on each top Si atom", "note": "2p3/2 of Cl in ClF (which has no bond to the surface), bonded to F; counted from free ClF3's Cl bonded to 3 F; its own record has a doubt. Its energy was slow to settle, probably as electrons drifted into a level that the hole pulls down, so every functional's value may include some or all of that transfer.", "r²SCAN": -9.27, "HSE06": -8.97, "PBEsol": -9.08}, {"member": "Si(111), with one Cl on each top Si atom", "note": "2p3/2 of Cl, bonded to Si of the surface; counted from free ClF3's Cl bonded to 3 F", "r²SCAN": -8.36, "HSE06": -8.67, "PBEsol": -8.22}, {"member": "Si(111), with one H on each top Si atom", "note": "2p3/2 of Cl in ClF (which has no bond to the surface), bonded to F; counted from free ClF3's Cl bonded to 3 F; its own record has a doubt. Its energy was slow to settle, probably as electrons drifted into a level that the hole pulls down, so every functional's value may include some or all of that transfer.", "r²SCAN": -8.55, "HSE06": -8.31, "PBEsol": -8.35}], "agreement": {"margin": 0.1, "all methods": {"on_each_member's_sign": {"agree": 3, "disagree": 0}, "on_each_pair's_order": {"agree": 2, "disagree": 1}}, "HSE06 against r²SCAN": {"on_each_member's_sign": {"agree": 3, "disagree": 0}, "on_each_pair's_order": {"agree": 2, "disagree": 1}, "mean_difference": 0.0767, "mean_absolute_difference_as_percent_of_the_mean_size": 3.2, "mean_absolute_difference_in_changes_between_members_as_percent_of_their_mean_size": 67.0}, "PBEsol against r²SCAN": {"on_each_member's_sign": {"agree": 3, "disagree": 0}, "on_each_pair's_order": {"agree": 3, "disagree": 0}, "mean_difference": 0.177, "mean_absolute_difference_as_percent_of_the_mean_size": 2.0, "mean_absolute_difference_in_changes_between_members_as_percent_of_their_mean_size": 6.6}}}, {"quantity": "shift from the substrate's own line, of a surface atom that the species has changed, in eV", "methods_and_checks": ["Plane-wave PAW DFT in VASP 6.6.1, as the difference of total energies with and without a core hole, corrected on a surface for the hole's periodic images. Each functional takes the same structure, which r²SCAN+rVV10 in our DFT code relaxed, mostly from a learned potential's proposal. Each element's binding energies are tied to one measured line, so the functionals' agreement on their size shows little, and it's their changes between members that test them. The runs have a frozen core, and on our test molecules r²SCAN's 2p shifts of Al, Si, P and S were on average 6 to 7% larger than all-electron PySCF's, by up to 0.6 eV, and some metals' were off by as large a share or more. A small shift whose initial- and final-state parts nearly cancel can be off by a larger one. A member with unlike atoms of an element gives the sort that its note names. Unless the quantity names an element, that atom can be of another element from one member to the next, as the one that binds comes first. Outside metals each face has its own zero, its vacuum level, so a change of binding energy between faces includes that of their potentials, and spectra wouldn't show it as it stands. Members can differ in their site and coverage, and their own records have the known errors."], "members": [{"member": "Si(111), with one CH₃ on each top Si atom", "note": "2p3/2 of surface Si bonded to 3 Si, and to F of the species", "r²SCAN": 1.2, "HSE06": 1.2, "PBEsol": 1.07}, {"member": "Si(111), with one Cl on each top Si atom", "note": "2p3/2 of surface Si bonded to 2 Cl, and to 2 F of the species", "r²SCAN": 4.76, "HSE06": 4.69, "PBEsol": 4.38}, {"member": "Si(111), with one H on each top Si atom", "note": "2p3/2 of surface Si bonded to 3 Si, and to F of the species", "r²SCAN": 1.06, "HSE06": 1.07, "PBEsol": 0.95}], "agreement": {"margin": 0.1, "all methods": {"on_each_member's_sign": {"agree": 3, "disagree": 0}, "on_each_pair's_order": {"agree": 3, "disagree": 0}}, "HSE06 against r²SCAN": {"on_each_member's_sign": {"agree": 3, "disagree": 0}, "on_each_pair's_order": {"agree": 3, "disagree": 0}, "mean_difference": -0.02, "mean_absolute_difference_as_percent_of_the_mean_size": 1.1, "mean_absolute_difference_in_changes_between_members_as_percent_of_their_mean_size": 2.2}, "PBEsol against r²SCAN": {"on_each_member's_sign": {"agree": 3, "disagree": 0}, "on_each_pair's_order": {"agree": 3, "disagree": 0}, "mean_difference": -0.207, "mean_absolute_difference_as_percent_of_the_mean_size": 8.8, "mean_absolute_difference_in_changes_between_members_as_percent_of_their_mean_size": 7.3}}}]}